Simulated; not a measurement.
{"formula": "C13H13NO3S", "space_group": "P-1", "property": "relaxed structure and formation energy", "method": {"name": "r²SCAN+rVV10", "program": "dft", "known_error": "On molecular and organic crystals with hydrogen in our tests, none with a Hubbard U, it put 14 formation energies 0.1 eV per atom below their measured enthalpies, and made volumes 5% too small, on average. Its competing phases and elements may have used any of our builds. Put on one zero, their energies agreed within 0.13 meV per atom in nine of ten, but about one magnetic run in fifty ended in another state."}, "notes": ["The hull is built from a list of measured and predicted phases of these elements, in the same method. Most of those were relaxed by a learned potential and then loosely by DFT, which in a few left the potential's cell as it was.", "The formation energy leaves out zero-point energy, which matters with so much hydrogen, and in our tests those of compounds rich in N–H bonds lay 0.06 to 0.19 eV per atom below their measured enthalpies.", "The cohesive energy is relative to free atoms, and not to free molecules.", "An organic compound can lie far above the hull and still keep, since its bonds change only over high barriers.", "The groups are judged by their atoms' distances, and leave out bonds to metals.", "A label such as C1 counts that element's sites, in the structure's order.", "The formation energy is relative to graphite, H₂ molecules, O₂ molecules, N₂ molecules and orthorhombic S₈.", "Our list of phases has no other structure of this formula, so none was compared.", "In a crystal of molecules, the gap in r²SCAN+rVV10 was typically 35 to 45% narrower than by G₀W₀ in our tests."], "values": {"formation_energy_eV_per_atom": -0.187, "energy_above_hull_meV_per_atom": 222, "cohesive_energy_eV_per_atom": 4.93, "band_gap_eV": 3.96, "gap_is_direct": false, "least_direct_gap_eV": 3.99, "density_g_per_cm3": 1.5, "volume_Å3_per_atom": 9.4, "magnetic_order": "none", "covalent_groups_of_non_metals_per_formula_unit": {"C13H13NO3S": 1}, "dimensions_of_bonding": 0, "is_polar": false, "nearest_neighbours_Å": {"H–N": 1.03, "C–H": 1.08, "C–O": 1.37, "C–C": 1.39, "O–S": 1.44}, "neighbours": {"C1, C2, C3, C4, C5, C6, C8, C9 and C12": "1 H at 1.08 to 1.09 Å and 2 C at 1.39 Å (C–C–C 119 to 121°)", "C7 and C13": "2 C at 1.39 to 1.40 Å and 1 O at 1.37 to 1.39 Å", "C10": "2 C at 1.39 and 1.40 Å and 1 N at 1.42 Å", "C11": "3 H at 1.09 Å and 1 S at 1.76 Å", "H1, H2, H3, H4, H5, H6, H7, H8, H9, H10, H11 and H13": "1 C at 1.08 to 1.09 Å", "H12": "1 N at 1.03 Å, facing 1 O at 1.88 Å (N–H···O 167°)", "O1 and O3": "1 S at 1.44 to 1.45 Å", "O2": "2 C at 1.37 and 1.39 Å (119° apart)", "N": "1 H at 1.03 Å, 1 C at 1.42 Å and 1 S at 1.65 Å (C–N–S 120°)", "S": "2 O at 1.44 and 1.45 Å (119° apart), 1 N at 1.65 Å and 1 C at 1.76 Å"}, "lowest_mixture_of_other_formulas": [{"formula": "C", "share_of_atoms": 0.395}, {"formula": "H2O", "space_group": "R-3", "share_of_atoms": 0.29, "formation_energy_eV_per_atom": -1.067, "structure_is_from": "the Materials Project"}, {"formula": "(NH4)2S", "space_group": "Fm-3m", "share_of_atoms": 0.133, "formation_energy_eV_per_atom": -0.377, "structure_is_from": "OQMD"}, {"formula": "CH4", "space_group": "I-43m", "share_of_atoms": 0.121, "formation_energy_eV_per_atom": -0.258, "structure_is_from": "the Materials Project"}, {"formula": "(NH4)2S5", "space_group": "P2_1/c", "share_of_atoms": 0.06, "formation_energy_eV_per_atom": -0.3, "structure_is_from": "the Materials Project"}], "energy_above_that_mixture_meV_per_atom": 222}, "structure": {"cell": {"a": 8.103, "b": 8.698, "c": 8.875, "alpha": 101.6, "beta": 99.91, "gamma": 102.48}, "sites": [["C", "2i", 0.0268, 0.2452, 0.398], ["C", "2i", 0.0396, 0.0945, 0.3189], ["C", "2i", 0.0971, 0.0428, 0.7083], ["C", "2i", 0.1218, 0.7416, 0.5474], ["C", "2i", 0.1312, 0.7583, 0.0474], ["C", "2i", 0.1711, 0.6494, 0.134], ["C", "2i", 0.2447, 0.027, 0.6544], ["C", "2i", 0.2588, 0.8784, 0.5729], ["C", "2i", 0.259, 0.8968, 0.0546], ["C", "2i", 0.3373, 0.6764, 0.2243], ["C", "2i", 0.3597, 0.5325, 0.8007], ["C", "2i", 0.4253, 0.9268, 0.1463], ["C", "2i", 0.4653, 0.8164, 0.231], ["H", "2i", 0.001, 0.7377, 0.9779], ["H", "2i", 0.0739, 0.5423, 0.1347], ["H", "2i", 0.0901, 0.1612, 0.7701], ["H", "2i", 0.1317, 0.625, 0.4832], ["H", "2i", 0.1338, 0.3513, 0.4165], ["H", "2i", 0.1566, 0.0841, 0.279], ["H", "2i", 0.2291, 0.9843, -0.0101], ["H", "2i", 0.2702, 0.4656, 0.6889], ["H", "2i", 0.3229, 0.6418, 0.8513], ["H", "2i", 0.3761, 0.871, 0.5324], ["H", "2i", 0.3647, 0.4553, 0.8833], ["H", "2i", 0.4525, 0.6191, 0.4264], ["H", "2i", 0.4768, 0.9643, 0.8474], ["O", "2i", 0.312, 0.3259, 0.0858], ["O", "2i", 0.3757, 0.1676, 0.6766], ["O", "2i", 0.4452, 0.3144, 0.3559], ["N", "2i", 0.3753, 0.5661, 0.3157], ["S", "2i", 0.4319, 0.4034, 0.2352]], "relaxed_in": "r²SCAN+rVV10", "before_relaxation": {"source": "a measured one from the Crystallography Open Database", "space_group": "P-1", "cell": {"a": 8.146, "b": 8.927, "c": 9.29, "alpha": 101.14, "beta": 100.95, "gamma": 102.78}, "sites": [["C", "2i", 0.0256, 0.2503, 0.3995], ["C", "2i", 0.0316, 0.1088, 0.3132], ["C", "2i", 0.101, 0.0271, 0.7121], ["C", "2i", 0.1122, 0.7441, 0.5376], ["C", "2i", 0.1426, 0.759, 0.0561], ["C", "2i", 0.1835, 0.6518, 0.1379], ["C", "2i", 0.238, 0.0187, 0.6485], ["C", "2i", 0.2461, 0.88, 0.5609], ["C", "2i", 0.266, 0.8969, 0.0661], ["C", "2i", 0.3487, 0.6808, 0.2275], ["C", "2i", 0.3565, 0.5254, 0.8009], ["C", "2i", 0.4314, 0.9294, 0.1567], ["C", "2i", 0.4729, 0.8213, 0.2373], ["H", "2i", 0.0285, 0.7366, 0.9918], ["H", "2i", 0.0964, 0.5571, 0.1319], ["H", "2i", 0.0969, 0.1257, 0.7728], ["H", "2i", 0.1172, 0.6461, 0.4766], ["H", "2i", 0.119, 0.3438, 0.4168], ["H", "2i", 0.1275, 0.1039, 0.2679], ["H", "2i", 0.2375, 0.9706, 0.0092], ["H", "2i", 0.2715, 0.4683, 0.7089], ["H", "2i", 0.3232, 0.6163, 0.8467], ["H", "2i", 0.3432, 0.8776, 0.5168], ["H", "2i", 0.3641, 0.4577, 0.8693], ["H", "2i", 0.3898, 0.5925, 0.4138], ["H", "2i", 0.4842, 0.9732, 0.8344], ["O", "2i", 0.3164, 0.338, 0.0997], ["O", "2i", 0.368, 0.1599, 0.6693], ["O", "2i", 0.4601, 0.3283, 0.3552], ["N", "2i", 0.3907, 0.5722, 0.3153], ["S", "2i", 0.441, 0.4137, 0.2393]]}}, "measured": ["Measured at an unlisted temperature: a = 8.146 Å, b = 8.927 Å, c = 9.290 Å, α = 101.14°, β = 100.95° and γ = 102.78° (Chandramohan and Ravikumar, Acta Crystallographica C, 1999; COD 2008112). The relaxed volume is 7.0% smaller. In the measured cell, the relaxed fractional coordinates put every atom but H within 0.17 Å of its measured place, and every H within 0.50 Å. A measured place of H is often rough, above all where it was found with X-rays, which hardly see H and put it too near the atom that it is bonded to."], "notes_on_the_results": {"notes": ["DFT reaches this structure both by itself and after a learned potential has taken the relaxation's first steps. No distortion of lower symmetry was looked for, except any that an order of spins or orbitals brings, so the crystal may be unstable against one.", "Its volume ends 7% smaller than in the measured structure from which it began. The calculation leaves out thermal and zero-point expansion.", "The strongest bonds, judged by their lengths, form separate C₁₃H₁₃O₃NS groups, and the shortest contact between those is H–O at 1.88 Å. Between atoms other than H it is O–N at 2.89 Å.", "No moments survive from a start with parallel spins.", "The band gap is indirect, from the zone-boundary point k = (0, 0, 0.5) to a point near k = (0.44, −0.46, 0.26). The least direct gap lies at a point near k = (0.43, −0.39, 0.2). Here k is in the reciprocal axes of the conventional cell."]}, "run_times": {"relaxation_and_ground_state": ["The learned potential PET-MAD, first guess at the structure, which DFT may not use (62 atoms): 41 s on 4 vCPUs (AMD EPYC).", "r²SCAN+rVV10 single point, 2 runs (62 atoms, 18 k-points, spin-polarised): 18 to 27 s each on 16 vCPUs (Intel Xeon).", "r²SCAN+rVV10 relaxation, 5 runs (62 atoms): from 8 s (18 k-points, 2 steps) to 82 s (18 k-points, 8 steps) on 16 vCPUs (Intel Xeon), summing to 3.3 min.", "r²SCAN+rVV10 single point with band energies, 3 runs (62 atoms, 18 k-points): from 18 s (bands at 39 k-points) to 34 s (bands at 93 k-points) on 16 vCPUs (Intel Xeon), summing to 70 s.", "Together these used 87 vCPU-minutes."]}}